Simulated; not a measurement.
{"formula": "CoCr2Se3S", "space_group": "Cm", "property": "refractive index and optical absorption", "method": {"name": "r²SCAN by independent particles, moved to HSE06's gap, without excitons, local fields, phonons or spin–orbit coupling", "program": "dft", "known_error": "We have no test on magnets, and in our tests on 54 other crystals with direct gaps over 1.2 eV, it missed the refractive index measured below the gap by 3% on average."}, "notes": ["HSE06 can open a false gap in a magnetic chalcogenide, pnictide or intermetallic compound of V, Cr, Fe, Co or Ni that is really a metal, or make a real gap far too wide: in one of our tests three times the measured one.", "The onsets share the error of HSE06's gap. In our tests on 44 magnetic insulators of 3d metals, HSE06 missed the measured gap, mostly an edge of absorption, by 0.7 eV on average, and was usually too wide.", "The remaining notes are on the crystal's structure and ground state.", "r²SCAN's large moments can open a gap in a chalcogenide or pnictide of Fe, Co or Ni that is really a metal, as FeSe is, though a real gap may also be over twice as wide.", "r²SCAN can choose the wrong magnetic order, or give one to a crystal that really has none."], "caution": "Some of these results are doubtful; see the notes after them.", "structure": {"cell": {"a": 13.128, "b": 3.608, "c": 6.187, "beta": 118.71}, "sites": [["Co", "2a", 0, 0, 0], ["Cr", "2a", 0.2511, 0, 0.2605], ["Cr", "2a", 0.7366, 0, 0.6968], ["Se", "2a", 0.361, 0, 0.0139], ["Se", "2a", 0.6276, 0, 0.9507], ["Se", "2a", 0.8776, 0, 0.5347], ["S", "2a", 0.1249, 0, 0.4349]], "relaxed_in": "r²SCAN", "starting_structure": "a calculated one from the Materials Project"}, "values": {"refractive_index_at_long_wavelengths": 3.46, "electronic_permittivity": 12.0, "refractive_index_at_589_nm": 3.95, "refractive_index_at_589_nm_by_polarisation": {"along b": 3.66, "at 53° from c": 3.91, "at 24° from a": 4.29}, "birefringence_at_long_wavelengths": 0.257, "birefringence_at_589_nm": 0.627, "abbe_number": null, "onset_of_direct_absorption_at_1_per_μm_eV": 1.6, "onset_above_band_gap_eV": 0.11, "onset_of_direct_absorption_at_10_per_μm_eV": 1.78, "direct_absorption_at_589_nm_per_μm": 21, "efficiency_of_an_ideal_solar_cell_0.5_μm_thick_by_direct_absorption_percent": 27.7}, "ground_state": {"method": "r²SCAN", "program": "dft", "energy_above_hull_meV_per_atom": 43, "magnetic_order": "antiferromagnetic"}, "notes_on_the_results": {"notes": ["Every transition is moved up by 0.95 eV, which makes the least direct gap 1.57 eV, as in HSE06. The band gap in HSE06 is 1.48 eV, and without phonons nothing is absorbed between the two.", "The transition across r²SCAN's least direct gap is weak: its Kane energy 2|p|²/m is 0.04 eV, as a mean over polarisations. The first transition at that point whose mean Kane energy is 1 eV or more lies 1.03 eV higher.", "Some polarisation reaches 1 per μm at 1.57 eV, and at 1.67 eV all of them do, a spread of 0.10 eV. The first polarisation lies at 13° from a and the last along b, 90° apart.", "Up to 9 eV, the mean ε₂, smoothed, has peaks of 12 at 2.9 eV, 12 at 3.7 eV and 12 at 4.6 eV.", "Light of 589 nm lies above the direct gap, so the index there is the real part of a complex one, which we haven't tested and which can change fast with the wavelength. The mean index doesn't rise from 656 nm to 486, where it is 4.04 and 3.83, so it has no Abbe number.", "Sunlight (AM1.5G) offers 29.6 mA/cm² above the band gap of 1.48 eV, of which a film 500 nm thick on a mirror, with no reflection at its front, absorbs 25.5 by direct transitions. With only the radiative loss of a perfect absorber with that gap, a film's efficiency would be 27.7%. That is as uncertain as the absorption near the edge.", "The shift exceeds the gap that it corrects, so the strength of the absorption near the edge is uncertain. Where that absorption is strong, the index is uncertain too, even at long wavelengths. In a magnet one shift for all transitions is crude, and those within an ion's own shell, which colour many such crystals, are missing."]}, "run_times": {"this_property": ["HSE06 single point with band energies (14 atoms, 36 k-points, bands at 8 k-points, spin-polarised): 2.5 min on 16 vCPUs (AMD EPYC).", "r²SCAN single point with independent-particle optics, 2 runs (14 atoms, 180 k-points, spin-polarised): 1.7 min (1 k-point for the optics, 50 empty bands) and 26 min (81 empty bands) on 16 vCPUs (AMD EPYC).", "Together these used 8.0 vCPU-hours."]}}